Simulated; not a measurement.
{"formula": "CaCrSi2O6", "space_group": "Pbca", "property": "effective masses", "method": {"name": "r²SCAN+U without spin–orbit coupling or phonons, as the bare bands' conductivity masses, averaged over each edge's carriers at 300 K", "program": "The DFT code and BoltzTraP2 26.3.1"}, "notes": ["A carrier's mass is the harmonic mean over directions.", "The distance to the next band is the least at one k-point, among the states within 0.1 eV of the edge.", "The moments are held in their order, which a real crystal may have lost at 300 K. Another order, even of nearly the same energy, can halve or double a heavy mass.", "Values are capped at 50 mₑ. A heavier mass is only rough, and the interpolation's noise can make it far too light.", "These masses can depend strongly on the U, and with the same U two codes differed by a quarter in one of our tests. Real carriers in such a crystal may hop as small polarons, which are left out.", "The remaining notes are on the crystal's structure and ground state.", "In our tests on oxides, the gap in r²SCAN with a U missed measured ones by 0.5 eV on average, and was about as often too wide as too narrow.", "r²SCAN+U can choose the wrong magnetic order, or give one to a crystal that really has none."], "caution": "Some of these results are doubtful; see the notes after them.", "structure": {"cell": {"a": 5.421, "b": 19.037, "c": 9.592}, "sites": [["Ca", "8c", 0.1138, 0.1238, 0.1468], ["Cr", "8c", 0.1219, 0.1257, 0.527], ["Si", "8c", 0.0767, 0.7225, 0.6705], ["Si", "8c", 0.2603, 0.0186, 0.8369], ["O", "8c", 0.0211, 0.5361, 0.7213], ["O", "8c", 0.0564, 0.6941, 0.1708], ["O", "8c", 0.0723, 0.6851, 0.5211], ["O", "8c", 0.1436, 0.1915, 0.7232], ["O", "8c", 0.1857, 0.5674, 0.9688], ["O", "8c", 0.2622, 0.566, 0.3607]], "relaxed_in": "r²SCAN+U (U = 1 eV on Cr)", "starting_structure": "a calculated one from the Materials Project"}, "values": {"electron_mass_mₑ": 13, "electron_masses_by_direction_mₑ": {"along c": 6.5, "along a": 18, "along b": 38}, "electron_density_of_states_mass_mₑ": 4.9, "effective_density_of_conduction_states_at_300_K_per_cm3": 2.7e+20, "conduction_bottom_at": "Γ", "distance_to_the_next_conduction_band_of_its_spin_eV": 0.0, "hole_mass_mₑ": 37, "hole_masses_by_direction_mₑ": {"along c": 17, "along a": 44, "along b": "over 50"}, "hole_density_of_states_mass_mₑ": 12, "effective_density_of_valence_states_at_300_K_per_cm3": 1.1e+21, "valence_top_at": "Γ", "distance_to_the_next_valence_band_of_its_spin_eV": 0.0}, "ground_state": {"method": "r²SCAN+U", "program": "dft", "energy_above_hull_meV_per_atom": 101, "magnetic_order": "antiferromagnetic", "kind_of_order_is_decided_in_this_method": false}, "notes_on_the_results": {"notes": ["Holes, whose edge lies at Γ: 17.4 mₑ along c, 43.5 along a and over 100000 along b, with a harmonic mean of 37.2. Their density-of-states mass, with all bands and valleys, is 12.3 mₑ. At the edge's own wavevector, the next band of its spin lies 0.07 eV lower. Among the states within 0.1 eV of the edge, that vertical distance falls to zero.", "The interpolation failed our checks on a uniform k-mesh of 64 points, so these masses are from one of 162, with any finer points near the band edges.", "The remaining notes are on the crystal's structure and ground state.", "Another structure of this formula, one from the Materials Project in space group C2/c, lies 23 meV per atom below the crystal.", "The lowest calculated mixture of competing phases rests on the fitted energy of Cr, with which that metal's compounds are usually off by 0.1 eV for each of its atoms, and seldom by over 0.3. Alloys and other metal-rich compounds of Cr are left out in r²SCAN+U, and one of them might lower the mixture.", "The magnetic order is undecided, since the lowest states are too close to rank with confidence."], "on_the_method": {"known_error": "We have no test on magnets or on bands as narrow as its electrons' and holes', whose masses depend strongly on the functional and the U, and whose real carriers often hop as small polarons."}}, "run_times": {"this_property": ["r²SCAN+U single point with band energies, 16 runs (80 atoms, 48 k-points, spin-polarised): from 2.5 min (bands at 22 k-points) to 22 min (bands at 160 k-points) on 16 vCPUs (Intel Xeon), summing to 2.7 h.", "BoltzTraP2, band interpolation and Boltzmann transport, 2 runs (80 atoms, 16 bands): 6 s (57 irreducible k-points) and 6 s (191 irreducible k-points) on 4 vCPUs (AMD EPYC).", "Together these used 43 vCPU-hours."]}}